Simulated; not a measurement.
{"formula": "Pd2In3", "space_group": "P-3m1", "property": "core-level shift in X-ray photoemission", "of": {"line": "In 3d", "reference": "indium, in space group 139"}, "method": {"name": "r²SCAN without spin–orbit coupling, with a core electron lifted to the Fermi level on one atom in a supercell of 40 atoms, and the valence electrons relaxed (ΔSCF). Our own script subtracts the reference crystal's result", "program": "VASP 6.6.1", "known_error": "In our tests on 43 lines of metals it missed the measured shifts by 0.3 eV on average, and Pd's and Pt's in intermetallics were about 0.6 too high."}, "notes": ["The sites of In are numbered as the structure lists them, and a value without a site is the mean over its atoms.", "A positive shift is a higher binding energy than the reference's. The initial-state part is from the level's depth in the ground state, and the screening part is positive where the hole is screened less well than in the reference. Satellites, vibrations and surfaces are left out.", "The level's depth is from the crystal's own cell, and the screening part from two runs of the supercell with the same settings, with the hole and without. There the hole's atom is a species of its own, and the others may have softer PAW files.", "The reference was calculated at its measured structure."], "values": {"binding_energy_from_the_fermi_level_eV": 443.97, "binding_energy_shift_eV": 0.07, "initial_state_part_eV": -0.02, "screening_part_eV": 0.09, "binding_energy_from_the_fermi_level_by_site_eV": {"In1": 444.03, "In2": 443.94}, "binding_energy_shift_by_site_eV": {"In1": 0.13, "In2": 0.04}, "initial_state_part_by_site_eV": {"In1": 0.03, "In2": -0.04}, "screening_part_by_site_eV": {"In1": 0.1, "In2": 0.08}, "counted_from": "the Fermi level", "reference_counted_from": "the Fermi level"}, "structure": {"cell": {"a": 4.562, "c": 5.536}, "sites": [["Pd", "2d", "1/3", "2/3", 0.149], ["In", "1a", 0, 0, 0], ["In", "2d", "1/3", "2/3", 0.6443]], "relaxed_in": "r²SCAN", "starting_structure": "a calculated one from the Materials Project"}, "ground_state": {"method": "r²SCAN", "program": "our DFT code", "energy_above_hull_meV_per_atom": 0, "magnetic_order": "none"}, "run_times": {"this_property": ["VASP, r²SCAN ground state with its core levels, 2 runs: 42 s (1 atom, 20×20×20 k-mesh) and 61 s (5 atoms, 972 k-points) on 16 vCPUs (AMD EPYC).", "VASP, r²SCAN ΔSCF core-level binding energy from a ground state and a core-hole run, 3 runs: from 4.8 min (27 atoms, 75 k-points) to 5.1 min (40 atoms, 36 k-points) on 16 vCPUs (AMD EPYC), summing to 15 min.", "Together these used 4.4 vCPU-hours.", "Its runs, timed or not, include those on its reference."]}}